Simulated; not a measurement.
{"series": "F at the O vacancy of β-Ga₂O₃ in a stack of amorphous Al₂O₃ on β-Ga₂O₃(-201), by its depth at interface 1, β-Ga₂O₃(-201) under amorphous Al₂O₃", "what_changes": "its depth, and with it the local bonds and strain, which differ from site to site", "about": "These values are gathered from the members' own records, and the series may have further members that aren't given here. A pair of members is compared in the methods that have both. The methods disagree on it if two put it in opposite orders, each by more than any stated margin, and it's otherwise too close to tell if one is within that margin. Signs are counted likewise. A percentage is null where the mean size is within the margin. Agreement between methods doesn't show that they're right.", "quantities": [{"quantity": "the binding energy against the free atoms or radicals, in eV, with the Fermi level at mid-gap in β-Ga₂O₃", "methods_and_checks": ["Plane-wave PAW DFT, with waves that fade out about a cutoff of 510 eV and end at 561, the one k-point (¼, ¼, ¼) and 0.01 eV of Gaussian smearing. The meta-GGA r²SCAN and the screened hybrid HSE06 each relaxed all the atoms, at a fixed lattice. The learned potential PET-MAD proposed the forms. Each defect is in its lowest held charge, and a group such as OH is whole unless a note says otherwise. A layer's band edges are calculated apart, in the same functional on a k-mesh, and lined up by the potential at its inner atoms. They are the bulk material's, and lack a thin layer's confinement, though a monolayer's are those of the lone sheet. A crystal's have r²SCAN's shift from spin–orbit coupling, which nothing else has, and a glass's lie in the tails of its bands. Against 10 measured activation energies of H₂'s reaction with dangling bonds and of the H's loss, with zero-point terms, HSE06 was 0.35 eV off on average (16% of their size). That missed our marks, but beat predicting no change between like cases. The others' mean misses were: HISS 0.36 eV (17%), r²SCAN 0.39 eV (18%). At the Si and Ge of a channel, its barriers counted from H₂ in the gas were on average 0.33 eV too low (21%), and its energies to free an H atom 0.48 eV too high (18%). Some of the measured barriers count from H₂ dissolved in the oxide, which could move that first error by 0.1 eV (6%) either way. Those are all in Si, SiGe, SiC or SiO₂, and no other material's, passivant's or step's energy was checked. r²SCAN's anharmonic X–H stretches were on average 2.6% from 12 measured ones, some of them on free surfaces. That failed our check, as it did no better between like cases than predicting no change. Against 10 measured levels of dangling bonds at Si and SiC under SiO₂, HSE06 was 0.58 eV off on average (28% of the gap). That failed our check, as it did no better between like cases than predicting no change. On Si its +1/0 levels were on average 0.31 eV too low (28%), and its 0/−1 levels 0.13 eV too high (12%). On SiC those of a C adatom over a second-layer C, which may not be the measured centre, were 2.01 eV too high (62%). Against 46 measured levels of main-group defects in bulk crystals, placed in the middle of such stacks' channels, HSE06 gave a value for 43, and was 0.13 eV off on average (7% of the gap). That missed our marks, but beat predicting no change between like cases. Against 24 measured levels of transition metals placed likewise, HSE06 was 0.18 eV off on average (13% of the gap). That passed our check. Against 9 measured levels in insulators, which are less surely assigned, HSE06 gave a value for 7, and was 0.54 eV off on average (8% of the insulator's calculated gap), mostly too low. That missed our marks, but beat predicting no change between like cases. Against 36 measured valence offsets at insulators, HSE06 was 0.73 eV off on average (36% of their size), mostly too low. That missed our marks, but beat predicting no change between like cases. HSE06's isotropic hyperfine couplings were a median of 22% from 9 measured ones. That missed our marks, but beat predicting no change between like cases. For amorphous Al₂O₃ on β-Ga₂O₃(-201), the HSE06 barrier for holes from β-Ga₂O₃ into amorphous Al₂O₃, as a mean over its interfaces, is 0.77 eV (14% of the latter layer's calculated gap) under the median of 3 laboratories' measurements, which span 0.8 eV. On amorphous Al₂O₃ on β-Ga₂O₃(-201): The Al₂O₃ has partly ordered, following the crystal, with its O in five planes, so it is no true glass, though its band edges are taken as the glass's."], "members": [{"member": "at a depth of 1.1 Å (O145, which was bonded to three Ga)", "note": "At mid-gap HSE06 has the charge +2 when bare, and +1 with the passivant.", "HSE06": 5.42, "HISS": 5.54, "r²SCAN": 5.96}, {"member": "at a depth of 3.3 Å (O103, which was bonded to three Ga)", "note": "At mid-gap HSE06 has the charge +2 when bare, and +1 with the passivant.", "HSE06": 5.11, "HISS": 5.28, "r²SCAN": 5.76}, {"member": "at a depth of 6.0 Å (O65, which was bonded to four Ga)", "note": "At mid-gap HSE06 has the charge +2 when bare, and +1 with the passivant.", "HSE06": 4.78, "HISS": 4.92, "r²SCAN": 5.47}], "agreement": {"margin": 0.05, "all methods": {"on_each_member's_sign": {"agree": 3, "disagree": 0}, "on_each_pair's_order": {"agree": 3, "disagree": 0}}, "HISS against HSE06": {"on_each_member's_sign": {"agree": 3, "disagree": 0}, "on_each_pair's_order": {"agree": 3, "disagree": 0}, "mean_difference": 0.143, "mean_absolute_difference_as_percent_of_the_mean_size": 2.8, "mean_absolute_difference_in_changes_between_members_as_percent_of_their_mean_size": 7.8}, "r²SCAN against HSE06": {"on_each_member's_sign": {"agree": 3, "disagree": 0}, "on_each_pair's_order": {"agree": 3, "disagree": 0}, "mean_difference": 0.627, "mean_absolute_difference_as_percent_of_the_mean_size": 12.3, "mean_absolute_difference_in_changes_between_members_as_percent_of_their_mean_size": 23.4}}}, {"quantity": "the energy that passivation takes up, in eV, with atoms exchanged with their elements and the Fermi level at mid-gap in β-Ga₂O₃", "methods_and_checks": ["Plane-wave PAW DFT, with waves that fade out about a cutoff of 510 eV and end at 561, the one k-point (¼, ¼, ¼) and 0.01 eV of Gaussian smearing. The meta-GGA r²SCAN and the screened hybrid HSE06 each relaxed all the atoms, at a fixed lattice. The learned potential PET-MAD proposed the forms. Each defect is in its lowest held charge, and a group such as OH is whole unless a note says otherwise. A layer's band edges are calculated apart, in the same functional on a k-mesh, and lined up by the potential at its inner atoms. They are the bulk material's, and lack a thin layer's confinement, though a monolayer's are those of the lone sheet. A crystal's have r²SCAN's shift from spin–orbit coupling, which nothing else has, and a glass's lie in the tails of its bands. Against 10 measured activation energies of H₂'s reaction with dangling bonds and of the H's loss, with zero-point terms, HSE06 was 0.35 eV off on average (16% of their size). That missed our marks, but beat predicting no change between like cases. The others' mean misses were: HISS 0.36 eV (17%), r²SCAN 0.39 eV (18%). At the Si and Ge of a channel, its barriers counted from H₂ in the gas were on average 0.33 eV too low (21%), and its energies to free an H atom 0.48 eV too high (18%). Some of the measured barriers count from H₂ dissolved in the oxide, which could move that first error by 0.1 eV (6%) either way. Those are all in Si, SiGe, SiC or SiO₂, and no other material's, passivant's or step's energy was checked. r²SCAN's anharmonic X–H stretches were on average 2.6% from 12 measured ones, some of them on free surfaces. That failed our check, as it did no better between like cases than predicting no change. Against 10 measured levels of dangling bonds at Si and SiC under SiO₂, HSE06 was 0.58 eV off on average (28% of the gap). That failed our check, as it did no better between like cases than predicting no change. On Si its +1/0 levels were on average 0.31 eV too low (28%), and its 0/−1 levels 0.13 eV too high (12%). On SiC those of a C adatom over a second-layer C, which may not be the measured centre, were 2.01 eV too high (62%). Against 46 measured levels of main-group defects in bulk crystals, placed in the middle of such stacks' channels, HSE06 gave a value for 43, and was 0.13 eV off on average (7% of the gap). That missed our marks, but beat predicting no change between like cases. Against 24 measured levels of transition metals placed likewise, HSE06 was 0.18 eV off on average (13% of the gap). That passed our check. Against 9 measured levels in insulators, which are less surely assigned, HSE06 gave a value for 7, and was 0.54 eV off on average (8% of the insulator's calculated gap), mostly too low. That missed our marks, but beat predicting no change between like cases. Against 36 measured valence offsets at insulators, HSE06 was 0.73 eV off on average (36% of their size), mostly too low. That missed our marks, but beat predicting no change between like cases. HSE06's isotropic hyperfine couplings were a median of 22% from 9 measured ones. That missed our marks, but beat predicting no change between like cases. For amorphous Al₂O₃ on β-Ga₂O₃(-201), the HSE06 barrier for holes from β-Ga₂O₃ into amorphous Al₂O₃, as a mean over its interfaces, is 0.77 eV (14% of the latter layer's calculated gap) under the median of 3 laboratories' measurements, which span 0.8 eV. On amorphous Al₂O₃ on β-Ga₂O₃(-201): The Al₂O₃ has partly ordered, following the crystal, with its O in five planes, so it is no true glass, though its band edges are taken as the glass's."], "members": [{"member": "at a depth of 1.1 Å (O145, which was bonded to three Ga)", "note": "At mid-gap HSE06 has the charge +2 when bare, and +1 with the passivant.", "HSE06": -4.64, "HISS": -4.89, "r²SCAN": -5.1}, {"member": "at a depth of 3.3 Å (O103, which was bonded to three Ga)", "note": "At mid-gap HSE06 has the charge +2 when bare, and +1 with the passivant.", "HSE06": -4.33, "HISS": -4.64, "r²SCAN": -4.91}, {"member": "at a depth of 6.0 Å (O65, which was bonded to four Ga)", "note": "At mid-gap HSE06 has the charge +2 when bare, and +1 with the passivant.", "HSE06": -4.0, "HISS": -4.28, "r²SCAN": -4.61}], "agreement": {"margin": 0.05, "all methods": {"on_each_member's_sign": {"agree": 3, "disagree": 0}, "on_each_pair's_order": {"agree": 3, "disagree": 0}}, "HISS against HSE06": {"on_each_member's_sign": {"agree": 3, "disagree": 0}, "on_each_pair's_order": {"agree": 3, "disagree": 0}, "mean_difference": -0.28, "mean_absolute_difference_as_percent_of_the_mean_size": 6.5, "mean_absolute_difference_in_changes_between_members_as_percent_of_their_mean_size": 9.4}, "r²SCAN against HSE06": {"on_each_member's_sign": {"agree": 3, "disagree": 0}, "on_each_pair's_order": {"agree": 3, "disagree": 0}, "mean_difference": -0.55, "mean_absolute_difference_as_percent_of_the_mean_size": 12.7, "mean_absolute_difference_in_changes_between_members_as_percent_of_their_mean_size": 23.4}}}]}